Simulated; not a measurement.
{"title": "Selective deposition: a molecule's loss from a full layer of tBuCOOH [pivalic acid] on amorphous SiO₂ with 4.1 OH per nm², by H₂O [water]", "notation": "A star marks what is bound to the surface. Where an atom or a bond is called the face's, it may be the layer's.", "scope": "Only a few sorts of loss were searched, and “the by-product” is whatever leaves the layer. No other isomer of what leaves was searched.", "series": [{"series": "Selective deposition: a molecule's loss from a layer of tBuCOOH [pivalic acid] on each surface, by H₂O [water]", "what_changes": "the surface"}, {"series": "Selective deposition: a molecule's loss from a layer of each inhibitor on amorphous SiO₂ with 4.1 OH per nm², by H₂O [water]", "what_changes": "the inhibitor"}, {"series": "Selective deposition: a molecule's loss from a layer of tBuCOOH [pivalic acid] on amorphous SiO₂ with 4.1 OH per nm², by each co-reactant", "what_changes": "the co-reactant"}], "method": {"slab": "The slab was cut from a glass that the learned potential PET-MAD-S 1.6 quenched from the melt, and that r²SCAN+rVV10 relaxed to zero stress. Its lower part is held, and the cut bonds there are capped with H or OH. That potential chose which silanols to condense, and annealed the top, and r²SCAN+rVV10 then chose among several forms. It carries a layer of C₅H₉O₂ from tBuCOOH, held by O–Si bonds, in place of some of the face's OH (tBuCOOH + OH* → C₅H₉O₂* + H₂O), with 4 in the cell, or 2.8 per nm². Learned potentials proposed that packing, and it's full by our own criterion. For each sort of loss up to three molecules were tried, from the half that the potential finds better held (or the nearest pairs, for a disulfide), and the easiest is given. A weaker one may go sooner, and the last ones later. For this record DFT relaxed all but the 34 held atoms of the slab's 157 (Si₂₉C₂₀H₄₄O₆₄), in a periodic cell of 12.05 by 12.04 Å at 91° (1.45 nm²) that is 30 Å high.", "dft": "Plane-wave PAW DFT, with a cutoff of 540 eV (around which the plane waves fade out), the Γ point alone, Gaussian smearing of 0.01 eV and a dipole correction. Each gas is one molecule in a box, at the same cutoff. Structures were converged on r²SCAN+rVV10's own forces, to 0.03 eV/Å unless a doubt says otherwise, by our optimiser, in which a learned potential only chooses the next point. Each energy is then a single point with a search for lower electronic states, magnetic ones included. The values in HSE06-D3(BJ), optB88-vdW, rev-vdW-DF2 and ωB97M-V are such single points on r²SCAN+rVV10's structures, and not those methods' own minima or saddles.", "search_for_poses": "The bound state is the lowest unreacted one that the searches for reactions met, so only places near the reacting sites were tried.", "search_for_reactions": "The sorts of reaction were chosen by rule, from the molecule's groups and the face's sites. Each was searched with the potential PET-MAD (PET-MAD-S 1.6, learned from r²SCAN without spin), with D3(BJ) added, from many docked starts at a few sites of each kind, by climbing from half-made bonds and by driving them. DFT followed the likeliest paths of the likeliest sorts, going by their tops and by how firmly their products are held. A product is its own path's, and a lower one may lie at another site. A saddle has a negative curvature in DFT, and was followed down on both sides. No barrier was searched for between the gas, the bound state and a path's own start. A lower path, or another reaction altogether, may exist.", "warnings": "The optimiser's points go through the program's interface for dynamics, which can warn of a trajectory's energy whenever the search jumps to an unrelated structure. A real change of electronic state at a given structure shows against its single point, and is then listed as a doubt.", "states": "All of these are r²SCAN+rVV10's, unless a key names another method. An atom's number is its place in the cell, and a bonded neighbour is any atom within about 1.3 times the sum of the covalent radii, which at a saddle can be a mere contact. Energies count from the surface before the step, with any arriving gas far away. An imaginary wavenumber is from DFT's curvature along a direction that the optimiser's model gave, so its size is a lower limit. A slab's gap and edges are those of the whole thin slab at its k-points, surface states and underside included, so they aren't the material's own. Where a molecule has no bound empty level, its LUMO is a state of its box. The dipole is the whole cell's, and is positive where its positive end is on top. Lists of vibrations hold the other atoms still, and so can give a smaller imaginary one. Positions are those of the molecule and the atoms that hold it, with the vacuum along +z."}, "known_errors": ["This method's transition states missed our check against measurements: r²SCAN+rVV10 put 18 of 19, mostly of small molecules on silicon and metals, lower against the gas than experiments do, and was off by 0.38 eV on average (76% of their mean size, or 3.7 decades in a rate at 250 °C), and rev-vdW-DF2 by 0.30 eV (59%). A second check judged r²SCAN+rVV10's mean errors by pass marks that we fixed beforehand. Its measurements are mostly of small molecules, and its desorptions mostly of weakly bound ones, near 200 K. The 55 free-energy barriers to desorption from metals were 22% off, mostly too high, which passes, but is no better than guessing one value for all (rev-vdW-DF2 was 30% off, mostly too low, and misses). Without Au and Ag r²SCAN+rVV10's error is 32%, which would miss. The 31 on bare oxides and graphite were 18% off, which passes (rev-vdW-DF2 was 29% off, and misses). The 20 prefactors of desorption were 1.5 decades off, mostly too high, which only just passes, but is no better than guessing one value for all. The 16 free-energy barriers to a first reaction on metals were 26% off, mostly too low, which misses (rev-vdW-DF2 was 26% off, mostly too low, and misses). The 14 free-energy barriers to a layer's decomposition on metals were 51% off, mostly too high, which misses, and is no better than guessing one value for all (rev-vdW-DF2 was 50% off, and misses). The worst was four times too high, in a perfect layer that left its fragments no free site, and 3 more layers gave no value. The 10 chances that a precursor reacts at a collision were 4.2 decades off, too high in 8, which misses, and is no better than guessing one value for all (rev-vdW-DF2 was 4.0 decades off, too high in 8, and misses). About half of those references are our estimates from the dose that saturates a face, whereas the calculation is for its best site. The 12 chances that H₂ or CH₄ reacts at a collision with a metal were 1.6 decades off, too high in 12, which passes (rev-vdW-DF2 was 1.0 decades off, too high in 10, and passes). The 43 full layers' densities were 27% off, which misses. On metals the outcome was right for 42 of 43 molecules that react on heating, and 18 of 27 that leave whole, which misses. Another 5 of its slowest cases hadn't ended. No rate was checked for a precursor of Mo, Ru or Hf, on a native oxide, or for any precursor on a layer.", "Outside the rates, energies are electronic ones, extrapolated to no smearing, with no zero-point, thermal or entropy terms and no spin–orbit coupling. They hold for this slab and coverage, and the slab's size wasn't varied for this case.", "The layer is one small, perfect patch, and its neighbours' rearranging adds noise to every energy. A molecule beside a gap, a step or an earlier loss may go much sooner. One that has made further bonds to the face or to its neighbours, which this layer leaves out, may go much later.", "These are calculated steps on ideal slabs, and no forecast of whether or where a film grows, even where the methods agree. A rule that we built on such steps called 22 of 50 published cases of selective deposition rightly (44%), where always saying “no selectivity” gets 25.", "The SiO₂ slab isn't in its lowest form. The values here count from the slab as it was prepared, unless they say otherwise."], "doubts": ["This is one patch of 1.5 nm² of one glass, whose sites differ from each other and from other patches'. It has strained small rings, and hollows about 5 Å deep.", "Some of these results are doubtful; see the notes after them."], "binding": {"value": {"quantity": "adsorption energy, which is negative where it binds. With its sign turned it's the barrier to desorption, if none lies in the way of adsorption"}, "held_by": "1 hydrogen bond between its H and the face's O", "shortest_distances_Å": {"its H to the face's O": 1.99}, "states": {"the surface alone": {"bonded_neighbours_Å": {"O132": "C130 1.21", "H139": "C129 1.09"}, "bader_charges_e": {"O132": -1.23, "H139": 0.01}, "gap_eV": {"r²SCAN+rVV10": 5.31, "HSE06-D3(BJ)": 6.58}, "band_edges_from_the_vacuum_eV": {"r²SCAN+rVV10": {"highest_filled": -6.45, "lowest_empty": -1.14}, "HSE06-D3(BJ)": {"highest_filled": -7.31, "lowest_empty": -0.73}}, "dipole_e_Å": 0.24}, "the free molecule": {"bonded_neighbours_Å": {"O158": "H159 0.96, H160 0.96", "H159": "O158 0.96"}, "bader_charges_e": {"O158": -1.13, "H159": 0.57}, "homo_lumo_gap_eV": {"r²SCAN+rVV10": 7.22, "HSE06-D3(BJ)": 7.97}}, "the bound molecule": {"bonded_neighbours_Å": {"O132": "C130 1.21", "H139": "C129 1.09", "O158": "H160 0.96, H159 0.97", "H159": "O158 0.97"}, "bader_charges_e": {"O132": -1.24, "H139": 0.03, "O158": -1.18, "H159": 0.61, "sum over the atoms from the gas": 0.0}, "gap_eV": {"r²SCAN+rVV10": 5.28, "HSE06-D3(BJ)": 6.43}, "dipole_e_Å": 0.12}}, "vibrations": {"method": "r²SCAN+rVV10, harmonic, with imaginary wavenumbers written as negative", "moving_atoms": "H2O2", "zero_point_energy_less_the_reactants_eV": 0.07, "wavenumbers_per_cm": [3848, 3690, 1643, 1148, 498, 451, 324, 228, 198, 115, 78, 61]}, "positions_Å": "C129 2.18 3.71 17.94; C130 0.76 4.98 16.35; O132 1.60 4.91 15.47; H139 3.09 4.09 17.48; O158 4.44 4.17 15.35; H159 3.49 4.33 15.24; H160 4.82 4.30 14.48"}, "reactions": [{"sort": "the group's replacement by the co-reactant", "equation": "C₅H₉O₂* + H₂O → tBuCOOH + OH*", "reacting_bonds": {"where_the_path's_search_began": "at a Si atom bonded to four O, for the second molecule that was tried", "bonds_to_form": ["H159–O115", "O158–Si72"], "bonds_to_break": ["O158–H159", "O115–Si72"]}, "outcome": "One saddle was found on the path.", "doubts": ["Some of these results are doubtful; see the notes after them."], "values": [{"quantity": "barrier, from the bound molecule to the highest saddle"}, {"quantity": "energy of the highest saddle, from the reactants apart", "eV": {"r²SCAN+rVV10": 0.28, "HSE06-D3(BJ)": 0.34, "optB88-vdW": 0.3, "rev-vdW-DF2": 0.26, "ωB97M-V": 0.44}, "agreement": "The slab's 5 methods with dispersion agree on the sign, and span 0.18 eV, or 64% of r²SCAN+rVV10's value."}, {"quantity": "reaction energy with all the products on the surface, from the reactants apart"}, {"quantity": "reaction energy with the by-product in the gas, from the reactants apart"}, {"quantity": "desorption energy of the by-product, which includes the surface's relaxation afterwards, with no barrier searched for"}], "states": [{"state": "the path's start", "is": "a minimum", "energy_eV": -0.38, "lengths_Å": {"H159–O115": 3.19, "O158–Si72": 4.83, "O158–H159": 0.97, "O115–Si72": 3.13}, "other_bonds_since_the_reactants": "Si72–O116 formed"}, {"state": "the saddle", "is": "a saddle", "energy_eV": 0.28, "lengths_Å": {"H159–O115": 1.26, "O158–Si72": 1.81, "O158–H159": 1.14, "O115–Si72": 3.26}, "angles_deg": {"O158–H159–O115": 158, "Si72–O115–H159": 43, "H159–O158–Si72": 113, "O115–Si72–O158": 45}, "imaginary_wavenumber_per_cm": 186, "bonded_neighbours_Å": {"Si72": "O92 1.62, O60 1.68, O70 1.70, O158 1.81, O116 1.84", "O115": "C114 1.25, H159 1.26", "O158": "H160 0.96, H159 1.14, Si72 1.81", "H159": "O158 1.14, O115 1.26"}, "bader_charges_e": {"Si72": 3.34, "O115": -1.22, "O158": -1.35, "H159": 0.66}, "gap_eV": {"r²SCAN+rVV10": 5.18, "HSE06-D3(BJ)": 6.45}, "dipole_e_Å": 0.51, "other_bonds_since_the_reactants": "Si72–O116 formed"}, {"state": "the path's end", "is": "a minimum", "energy_eV": -0.4, "lengths_Å": {"H159–O115": 0.99, "O158–Si72": 1.64, "O158–H159": 1.74, "O115–Si72": 3.92}, "bonded_neighbours_Å": {"Si72": "O92 1.61, O60 1.62, O70 1.63, O158 1.64", "O115": "H159 0.99, C114 1.33", "O158": "H160 0.96, Si72 1.64", "H159": "O115 0.99"}, "bader_charges_e": {"Si72": 3.34, "O115": -1.21, "O158": -1.44, "H159": 0.64}, "gap_eV": {"r²SCAN+rVV10": 4.87, "HSE06-D3(BJ)": 6.21}, "dipole_e_Å": 0.24}, {"state": "the surface after the step", "is": "a minimum", "lengths_Å": {"O158–Si72": 1.62}, "bonded_neighbours_Å": {"Si72": "O92 1.62, O60 1.62, O158 1.62, O70 1.64", "O158": "H160 0.96, Si72 1.62"}, "bader_charges_e": {"Si72": 3.34, "O158": -1.43}, "gap_eV": {"r²SCAN+rVV10": 5.3, "HSE06-D3(BJ)": 6.63}, "band_edges_from_the_vacuum_eV": {"r²SCAN+rVV10": {"highest_filled": -6.42, "lowest_empty": -1.12}, "HSE06-D3(BJ)": {"highest_filled": -7.3, "lowest_empty": -0.67}}, "dipole_e_Å": 0.35}, {"state": "the leaving gas", "is": "a molecule of C₅H₁₀O₂", "lengths_Å": {"H159–O115": 0.97}, "bonded_neighbours_Å": {"O115": "H159 0.97, C114 1.36", "H159": "O115 0.97"}, "bader_charges_e": {"O115": -1.15, "H159": 0.59}, "homo_lumo_gap_eV": {"r²SCAN+rVV10": 5.91, "HSE06-D3(BJ)": 7.0}}], "vibrations_at_its_top": {"method": "r²SCAN+rVV10, harmonic, with imaginary wavenumbers written as negative", "moving_atoms": "C5H11O4Si", "zero_point_energy_less_the_reactants_eV": 0.04, "wavenumbers_per_cm": [3802, 3111, 3110, 3105, 3101, 3095, 3091, 3025, 3017, 3015, 1828, 1676, 1519, 1493, 1490, 1480, 1476, 1465, 1438, 1397, 1380, 1373, 1249, 1241, 1230, 1217, 1120, 1054, 1042, 1001, 966, 953, 946, 912, 888, 823, 785, 704, 674, 640, 565, 552, 534, 463, 444, 414, 379, 351, 341, 310, 286, 281, 271, 246, 214, 183, 168, 115, 66, 51, 42, 28, -182]}, "positions_Å": {"the saddle": "O60 7.99 5.90 13.02; O70 9.54 6.93 14.63; Si72 8.26 5.80 14.67; O92 8.97 4.36 14.88; C110 6.22 8.80 18.52; C111 7.40 7.91 18.14; C112 7.76 6.96 19.29; C113 8.62 8.77 17.79; C114 7.05 7.06 16.94; O115 5.87 6.98 16.54; O116 8.03 6.43 16.38; H117 5.34 8.20 18.77; H118 5.95 9.46 17.70; H119 6.49 9.41 19.39; H120 8.07 7.54 20.16; H121 6.89 6.35 19.58; H122 8.57 6.29 19.00; H123 8.40 9.44 16.95; H124 8.89 9.38 18.66; H125 9.48 8.16 17.52; O158 6.49 5.48 14.83; H159 5.98 6.17 15.58; H160 6.03 5.30 14.01", "the surface after the step": "O60 7.99 5.90 13.01; O70 9.67 6.85 14.86; Si72 8.56 5.69 14.51; O92 9.31 4.26 14.56; O158 7.39 5.88 15.62; H160 6.56 5.42 15.45"}, "notes_on_the_results": {"doubts": ["At the path's start Si72–O115 parted already. No saddle was located for that, and one may lie higher."]}}], "notes_on_the_results": {"doubts": ["The layer is crowded, in that its weakest molecule gains 0.4 eV less than a lone one in r²SCAN+rVV10. Any one molecule's loss can relieve that, so a fast loss may only thin the layer."]}, "run_times": ["r²SCAN+rVV10 relaxation, with the learned potential PET-MAD choosing the steps, 5 runs (143 to 160 atoms): 50 to 125 s each on 16 vCPUs (AMD EPYC, Intel Xeon).", "r²SCAN+rVV10 single point, with a search for lower electronic states, 8 runs (143 to 160 atoms): 51 to 423 s each on 16 vCPUs (AMD EPYC, Intel Xeon).", "r²SCAN+rVV10 relaxation of a molecule in the DFT code, with the learned potential PET-MAD choosing the steps, 2 runs (3 to 17 atoms): 14 to 93 s each on 8 vCPUs (AMD EPYC, Intel Xeon).", "r²SCAN+rVV10 single point of a molecule in the DFT code, with a search for lower electronic states, 2 runs (3 to 17 atoms): 15 to 73 s each on 8 vCPUs (AMD EPYC, Intel Xeon).", "search for the step's paths with the learned potential PET-MAD and D3(BJ) (160 atoms): 6,710 s on 32 vCPUs (AMD EPYC).", "r²SCAN+rVV10 search for saddles and their ends in the DFT code, with the learned potential PET-MAD choosing the steps (160 atoms): 826 s on 16 vCPUs (AMD EPYC).", "anneals by molecular dynamics, and relaxations with a learned potential, and not DFT (143 atoms): 20 s on one shared H100.", "rev-vdW-DF2 single point of a molecule in the DFT code, with a search for lower electronic states, 2 runs (3 to 17 atoms): 9 to 63 s each on 8 vCPUs (AMD EPYC, Intel Xeon).", "optB88-vdW single point of a molecule in the DFT code, with a search for lower electronic states, 2 runs (3 to 17 atoms): 16 to 71 s each on 8 vCPUs (AMD EPYC, Intel Xeon).", "HSE06-D3(BJ) single point of a molecule in the DFT code, with a search for lower electronic states, 2 runs (3 to 17 atoms): 10 to 108 s each on 8 vCPUs (AMD EPYC, Intel Xeon).", "ωB97M-V single point of a molecule in the DFT code, with a search for lower electronic states, 2 runs (3 to 17 atoms): 44 to 636 s each on 8 vCPUs (AMD EPYC, Intel Xeon).", "rev-vdW-DF2 single point, with a search for lower electronic states (157 atoms): 124 s on 16 vCPUs (Intel Xeon).", "optB88-vdW single point, with a search for lower electronic states (157 atoms): 200 s on 16 vCPUs (Intel Xeon).", "HSE06-D3(BJ) single point, with a search for lower electronic states (157 atoms): 518 s on 16 vCPUs (Intel Xeon).", "ωB97M-V single point, with a search for lower electronic states (157 atoms): 566 s on 16 vCPUs (AMD EPYC).", "rev-vdW-DF2 single points on 4 structures in the DFT code, with a search for lower electronic states (160 atoms): 179 s on 16 vCPUs (AMD EPYC).", "optB88-vdW single points on 4 structures in the DFT code, with a search for lower electronic states (160 atoms): 147 s on 16 vCPUs (AMD EPYC).", "HSE06-D3(BJ) single points on 4 structures in the DFT code, with a search for lower electronic states (160 atoms): 56 s on one H100.", "ωB97M-V single points on 4 structures in the DFT code, with a search for lower electronic states (160 atoms): 113 s on one H100.", "r²SCAN+rVV10 force constants by finite differences in the DFT code, 11 runs (143 to 160 atoms): 136 to 1,043 s each on 16 vCPUs (AMD EPYC, Intel Xeon).", "r²SCAN+rVV10 force constants by finite differences in the DFT code, 2 runs (3 to 17 atoms): 57 to 760 s each on 8 vCPUs (AMD EPYC, Intel Xeon)."]}